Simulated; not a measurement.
{"formula": "Co16Ni13", "space_group": "I-43m", "property": "electric field gradients and quadrupole couplings", "method": {"name": "r²SCAN", "program": "our DFT code", "known_error": "In our tests on 74 crystals, none a known magnet or with a U, 83 quadrupole couplings lay typically 10% from the measured ones, but small ones can be far off, and in four salts with nearly degenerate d orbitals Fe's Mössbauer splittings were mostly 1.6 to 3 times too large."}, "notes": ["The gradients are for atoms at rest. Vzz is the tensor's principal value of largest size. A coupling is the size of eQVzz/h, for the isotope's tabulated quadrupole moment Q (Stone, IAEA, INDC(NDS)-0833, 2021). A site's number counts its element's sites in the structure's order.", "The gradients are those of the magnetic state, whose order, uneven filling of the orbitals or slight distortion can give a site a gradient or an asymmetry that the structure's symmetry forbids. Where it makes a site's atoms differ, the largest is given. An NQR line leaves out the hyperfine field of that order, which would split it.", "The remaining notes are on the crystal's structure and ground state.", "r²SCAN puts the magnetic metals Cr, Fe and Co too low in energy beside many of their compounds, so one that has been made can seem unstable, most of all where that element is among its competing phases.", "r²SCAN can give a metal moments that are too large, or that the real one lacks, and can choose the wrong order."], "caution": "Some of these results are doubtful; see the notes after them.", "structure": {"cell": {"a": 8.563}, "sites": [["Co", "8c", 0.1778, 0.1778, 0.1778], ["Co", "24g", 0.0909, 0.0909, 0.7191], ["Ni", "2a", 0, 0, 0], ["Ni", "24g", 0.1419, 0.1419, 0.4598]], "relaxed_in": "r²SCAN", "starting_structure": "a calculated one from the Open Quantum Materials Database"}, "values": {"sites": {"Co1": {"Vzz_1e21_V_per_m2": 3.38, "asymmetry": 0.0, "Vzz_axis": "along ⟨111⟩ (towards a neighbouring Ni)", "isotope": "59Co", "quadrupole_coupling_size_MHz": 34.3, "highest_NQR_line_MHz": 7.35}, "Co2": {"Vzz_1e21_V_per_m2": -2.28, "asymmetry": 0.98, "isotope": "59Co", "quadrupole_coupling_size_MHz": 23.1, "highest_NQR_line_MHz": 4.45}, "Ni1": {"Vzz_1e21_V_per_m2": 0.0}, "Ni2": {"Vzz_1e21_V_per_m2": 1.9, "asymmetry": 0.64, "isotope": "61Ni", "quadrupole_coupling_size_MHz": 7.45, "highest_NQR_line_MHz": 3.97}}}, "ground_state": {"method": "r²SCAN", "program": "our DFT code", "energy_above_hull_meV_per_atom": 98, "magnetic_order": "ferromagnetic"}, "notes_on_the_results": {"notes": ["By Löwdin's projections, Co1's d orbitals hold 7.73 electrons, and dxy + dx²−y² − (dxz + dyz)/2 − dz² is +0.11, with z along the axis of Vzz; Co2's d orbitals hold 7.75 electrons, and dxy + dx²−y² − (dxz + dyz)/2 − dz² is −0.07, with z along the axis of Vzz. These counts move charge from anions to cations, so they compare only between sites with like neighbours, and to about 0.03 electron. A positive imbalance makes Vzz more positive, but uneven p orbitals, which aren't counted, often outweigh it.", "The gradient at Ni2 is less sure than the known error says. In our repeats of gradients over 0.3 × 10²¹ V/m² that passed our other checks, our DFT code's and VASP's sizes differed by over a quarter at 17 of 48 sites of Ni and 12 of 44 of Ir, against 4% of all others.", "At Ni2, a coarser mesh of k-points may change the gradient by up to a quarter, or by 0.04 × 10²¹ V/m² where it is small.", "Where the asymmetry is near 1, Vzz's sign and axis say little."]}, "run_times": {"this_property": ["Our DFT code, r²SCAN single point with electric field gradients, 2 runs (29 atoms, spin-polarised): 66 s (6×6×6 k-mesh) and 3.0 min (7×7×7 k-mesh) on 16 vCPUs.", "Our DFT code, r²SCAN single point (29 atoms, 7×7×7 k-mesh, spin-polarised): 4.0 min on 16 vCPUs (Intel Xeon).", "Together these used 2.2 vCPU-hours."]}}